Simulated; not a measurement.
{"material": "amorphous La₁O₀.₉₁N₀.₃₉ on GaN", "family": "amorphous insulators on GaN and silicon carbide", "design": {"channel": "GaN", "host": "La", "guest": null, "share": 0.3, "nitrogen": 0.3}, "what": "one periodic stack of partly crystallised La₁O₀.₉₁N₀.₃₉ and GaN(0001), with two interfaces", "formula": "Ga120La43H18N139O45", "method": "Quenched from the melt with the learned potential PET-MAD, and partly relaxed in r²SCAN with the channel's inner planes held. The barriers use this stack's line-up, HSE06 edges for the channel, and dielectric-dependent PBE0 edges for the vibrating glass. The channel is two mirrored halves, whose backs are capped with hydrogen and face each other across a gap.", "check_against_measurements": {"summary": "Barriers for holes were compared with 18 photoemission values from three groups, mostly of simple oxides on GaN. A change of insulator within one group's values was 0.63 eV off, against 1.03 eV for predicting no change, but among the metal oxides alone it was hardly better than predicting no change. Barriers for electrons failed the same check (1.6 eV off, no better than no change), and oxynitrides, the interface's own dipole and the other properties are unchecked.", "properties": {"barrier for holes": {"bar": "missed, with an error in a change of 0.63 eV, where 0.5 was allowed and predicting no change gives 1.03", "least_change_taken_as_resolved": "0.65 eV"}}, "failed": {"barrier for electrons": "an error in a change of 1.63 eV, against a bar of 0.50 and 1.60 for predicting no change"}}, "known_limit": "Against 12 measured cases on GaN and SiC, ten of this method's conduction edges were within about 0.8 eV, as often high as low. MgO's was about 3 eV too low, and that of an oxide of Al and Ti 1.5 eV too high. So a change in the barrier for electrons between insulators was no better than predicting none.", "caveats": ["By our own rule, a cell is partly crystallised if its cations' strongest Bragg peak is over half a perfect crystal's. Glassy ones have 0.15 to 0.4 of it, and some lie between.", "The hybrid's gaps of these glasses can miss those of real films by about 2 eV either way. Silica's is 9.9 eV against a measured 8.9 (Afanas'ev and Stesmans, 2000), and MgO's barriers on GaN are 2.3 eV for holes and 0.1 for electrons, against a measured 1.2 and 2.8 (Supardan and colleagues, 2019)."], "against_photoemission": "This very pair wasn't compared. In the check's La₂O₃ on GaN, the barrier for holes is 0.97 eV below one group's measured value. Nitrogen moves the valence edge, and this design may miss by another amount.", "quench_ps": 13.8, "partly_crystallised": true, "strongest_bragg_peak_of_the_cations": 0.63, "barriers_ev": {"electrons": 0.729, "holes": -1.083}, "r2scan_gap_at_one_k_point_ev": 0.93, "largest_force_left_ev_angstrom": 0.46, "structure_from_learned_potential": {"lattice_angstrom": [[9.567, 5.524, 0.0], [-9.567, 5.524, 0.0], [0.0, 0.0, 50.004]], "sites_fractional": [["Ga", 0.0093, 0.5037, 0.5634], ["Ga", 0.1812, 0.8292, 0.5628], ["Ga", 0.9844, 0.9786, 0.5614], ["Ga", 0.1729, 0.3377, 0.5594], ["Ga", 0.3582, 0.6763, 0.5617], ["Ga", 0.3169, 0.1591, 0.5621], ["Ga", 0.5149, 0.5014, 0.5619], ["Ga", 0.646, 0.8242, 0.5621], ["Ga", 0.5008, 0.0106, 0.5519], ["Ga", 0.665, 0.3537, 0.5622], ["Ga", 0.8162, 0.6471, 0.562], ["Ga", 0.8381, 0.1675, 0.5638], ["N", 0.1802, 0.664, 0.5495], ["N", 0.3293, 0.0023, 0.5473], ["N", 0.151, 0.156, 0.5487], ["N", 0.3457, 0.5029, 0.5484], ["N", 0.5014, 0.8458, 0.5447], ["N", 0.4876, 0.3226, 0.5481], ["N", 0.6685, 0.6734, 0.5472], ["N", 0.822, 0.9926, 0.5502], ["N", 0.6715, 0.1795, 0.5519], ["N", 0.8413, 0.4982, 0.5479], ["N", 0.9995, 0.8172, 0.5508], ["N", 0.0014, 0.3339, 0.5491], ["Ga", 0.1684, 0.6658, 0.51], ["Ga", 0.3298, 0.0002, 0.508], ["Ga", 0.1644, 0.1652, 0.5094], ["Ga", 0.3356, 0.5007, 0.5093], ["Ga", 0.5001, 0.8323, 0.5069], ["Ga", 0.4978, 0.3318, 0.5092], ["Ga", 0.667, 0.6677, 0.5087], ["Ga", 0.8315, 0.9987, 0.5102], ["Ga", 0.6709, 0.1715, 0.509], ["Ga", 0.8355, 0.5006, 0.5092], ["Ga", 0.9997, 0.8302, 0.5102], ["Ga", 0.0003, 0.3342, 0.5098], ["N", 0.0, 0.5, 0.4964], ["N", 0.1667, 0.8333, 0.4964], ["N", 0.0, 0.0, 0.4964], ["N", 0.1667, 0.3333, 0.4964], ["N", 0.3333, 0.6667, 0.4964], ["N", 0.3333, 0.1667, 0.4964], ["N", 0.5, 0.5, 0.4964], ["N", 0.6667, 0.8333, 0.4964], ["N", 0.5, 0.0, 0.4964], ["N", 0.6667, 0.3333, 0.4964], ["N", 0.8333, 0.6667, 0.4964], ["N", 0.8333, 0.1667, 0.4964], ["Ga", 0.0, 0.5, 0.4572], ["Ga", 0.1667, 0.8333, 0.4572], ["Ga", 0.0, 0.0, 0.4572], ["Ga", 0.1667, 0.3333, 0.4572], ["Ga", 0.3333, 0.6667, 0.4572], ["Ga", 0.3333, 0.1667, 0.4572], ["Ga", 0.5, 0.5, 0.4572], ["Ga", 0.6667, 0.8333, 0.4572], ["Ga", 0.5, 0.0, 0.4572], ["Ga", 0.6667, 0.3333, 0.4572], ["Ga", 0.8333, 0.6667, 0.4572], ["Ga", 0.8333, 0.1667, 0.4572], ["N", 0.1667, 0.6667, 0.4444], ["N", 0.3333, 1.0, 0.4444], ["N", 0.1667, 0.1667, 0.4444], ["N", 0.3333, 0.5, 0.4444], ["N", 0.5, 0.8333, 0.4444], ["N", 0.5, 0.3333, 0.4444], ["N", 0.6667, 0.6667, 0.4444], ["N", 0.8333, 1.0, 0.4444], ["N", 0.6667, 0.1667, 0.4444], ["N", 0.8333, 0.5, 0.4444], ["N", 0.0, 0.8333, 0.4444], ["N", 1.0, 0.3333, 0.4444], ["Ga", 0.1667, 0.6667, 0.4053], ["Ga", 0.3333, 1.0, 0.4053], ["Ga", 0.1667, 0.1667, 0.4053], ["Ga", 0.3333, 0.5, 0.4053], ["Ga", 0.5, 0.8333, 0.4053], ["Ga", 0.5, 0.3333, 0.4053], ["Ga", 0.6667, 0.6667, 0.4053], ["Ga", 0.8333, 1.0, 0.4053], ["Ga", 0.6667, 0.1667, 0.4053], ["Ga", 0.8333, 0.5, 0.4053], ["Ga", 0.0, 0.8333, 0.4053], ["Ga", 1.0, 0.3333, 0.4053], ["N", 0.0, 0.5, 0.3925], ["N", 0.1667, 0.8333, 0.3925], ["N", 0.0, 0.0, 0.3925], ["N", 0.1667, 0.3333, 0.3925], ["N", 0.3333, 0.6667, 0.3925], ["N", 0.3333, 0.1667, 0.3925], ["N", 0.5, 0.5, 0.3925], ["N", 0.6667, 0.8333, 0.3925], ["N", 0.5, 0.0, 0.3925], ["N", 0.6667, 0.3333, 0.3925], ["N", 0.8333, 0.6667, 0.3925], ["N", 0.8333, 0.1667, 0.3925], ["Ga", 0.0, 0.5, 0.3534], ["Ga", 0.1667, 0.8333, 0.3534], ["Ga", 0.0, 0.0, 0.3534], ["Ga", 0.1667, 0.3333, 0.3534], ["Ga", 0.3333, 0.6667, 0.3534], ["Ga", 0.3333, 0.1667, 0.3534], ["Ga", 0.5, 0.5, 0.3534], ["Ga", 0.6667, 0.8333, 0.3534], ["Ga", 0.5, 0.0, 0.3534], ["Ga", 0.6667, 0.3333, 0.3534], ["Ga", 0.8333, 0.6667, 0.3534], ["Ga", 0.8333, 0.1667, 0.3534], ["N", 0.1667, 0.6667, 0.3406], ["N", 0.3333, 1.0, 0.3406], ["N", 0.1667, 0.1667, 0.3406], ["N", 0.3333, 0.5, 0.3406], ["N", 0.5, 0.8333, 0.3406], ["N", 0.5, 0.3333, 0.3406], ["N", 0.6667, 0.6667, 0.3406], ["N", 0.8333, 1.0, 0.3406], ["N", 0.6667, 0.1667, 0.3406], ["N", 0.8333, 0.5, 0.3406], ["N", 0.0, 0.8333, 0.3406], ["N", 1.0, 0.3333, 0.3406], ["H", 0.3333, 1.0, 0.3202], ["H", 0.1667, 0.1667, 0.3202], ["H", 0.3333, 0.5, 0.3202], ["H", 0.5, 0.8333, 0.3202], ["H", 0.6667, 0.6667, 0.3202], ["H", 0.6667, 0.1667, 0.3202], ["H", 0.8333, 0.5, 0.3202], ["H", 0.0, 0.8333, 0.3202], ["H", 1.0, 0.3333, 0.3202], ["Ga", 0.9938, 0.4925, 0.9983], ["Ga", 0.164, 0.8293, 0.0087], ["Ga", 0.0148, 0.0082, 0.9979], ["Ga", 0.1792, 0.3393, 0.9958], ["Ga", 0.3346, 0.6752, 0.9969], ["Ga", 0.3525, 0.1685, 0.0019], ["Ga", 0.5052, 0.5041, 0.9985], ["Ga", 0.6695, 0.8391, 0.0067], ["Ga", 0.5017, 0.0178, 0.0003], ["Ga", 0.6485, 0.3149, 0.0014], ["Ga", 0.8378, 0.6709, 0.9985], ["Ga", 0.8332, 0.1681, 0.9989], ["N", 0.1612, 0.6602, 0.0128], ["N", 0.3295, 0.9936, 0.0155], ["N", 0.1803, 0.1719, 0.0116], ["N", 0.3404, 0.5109, 0.0111], ["N", 0.503, 0.8448, 0.0115], ["N", 0.5022, 0.3432, 0.015], ["N", 0.6716, 0.6718, 0.0124], ["N", 0.8428, 0.0041, 0.0113], ["N", 0.6735, 0.1669, 0.0153], ["N", 0.8246, 0.4937, 0.0104], ["N", 0.9996, 0.836, 0.0132], ["N", 0.0055, 0.3321, 0.0111], ["Ga", 0.1661, 0.663, 0.0525], ["Ga", 0.3343, 0.001, 0.0541], ["Ga", 0.1689, 0.1687, 0.0511], ["Ga", 0.3339, 0.5005, 0.0505], ["Ga", 0.498, 0.8343, 0.052], ["Ga", 0.5005, 0.3353, 0.0531], ["Ga", 0.6665, 0.6647, 0.0523], ["Ga", 0.8367, 0.0031, 0.052], ["Ga", 0.6683, 0.1669, 0.0532], ["Ga", 0.8322, 0.4987, 0.051], ["Ga", 0.9977, 0.834, 0.0528], ["Ga", 0.0016, 0.3332, 0.0507], ["N", 0.0, 0.5, 0.0647], ["N", 0.1667, 0.8333, 0.0647], ["N", 0.0, 0.0, 0.0647], ["N", 0.1667, 0.3333, 0.0647], ["N", 0.3333, 0.6667, 0.0647], ["N", 0.3333, 0.1667, 0.0647], ["N", 0.5, 0.5, 0.0647], ["N", 0.6667, 0.8333, 0.0647], ["N", 0.5, 0.0, 0.0647], ["N", 0.6667, 0.3333, 0.0647], ["N", 0.8333, 0.6667, 0.0647], ["N", 0.8333, 0.1667, 0.0647], ["Ga", 0.0, 0.5, 0.1039], ["Ga", 0.1667, 0.8333, 0.1039], ["Ga", 0.0, 0.0, 0.1039], ["Ga", 0.1667, 0.3333, 0.1039], ["Ga", 0.3333, 0.6667, 0.1039], ["Ga", 0.3333, 0.1667, 0.1039], ["Ga", 0.5, 0.5, 0.1039], ["Ga", 0.6667, 0.8333, 0.1039], ["Ga", 0.5, 0.0, 0.1039], ["Ga", 0.6667, 0.3333, 0.1039], ["Ga", 0.8333, 0.6667, 0.1039], ["Ga", 0.8333, 0.1667, 0.1039], ["N", 0.1667, 0.6667, 0.1167], ["N", 0.3333, 1.0, 0.1167], ["N", 0.1667, 0.1667, 0.1167], ["N", 0.3333, 0.5, 0.1167], ["N", 0.5, 0.8333, 0.1167], ["N", 0.5, 0.3333, 0.1167], ["N", 0.6667, 0.6667, 0.1167], ["N", 0.8333, 1.0, 0.1167], ["N", 0.6667, 0.1667, 0.1167], ["N", 0.8333, 0.5, 0.1167], ["N", 0.0, 0.8333, 0.1167], ["N", 1.0, 0.3333, 0.1167], ["Ga", 0.1667, 0.6667, 0.1558], ["Ga", 0.3333, 1.0, 0.1558], ["Ga", 0.1667, 0.1667, 0.1558], ["Ga", 0.3333, 0.5, 0.1558], ["Ga", 0.5, 0.8333, 0.1558], ["Ga", 0.5, 0.3333, 0.1558], ["Ga", 0.6667, 0.6667, 0.1558], ["Ga", 0.8333, 1.0, 0.1558], ["Ga", 0.6667, 0.1667, 0.1558], ["Ga", 0.8333, 0.5, 0.1558], ["Ga", 0.0, 0.8333, 0.1558], ["Ga", 1.0, 0.3333, 0.1558], ["N", 0.0, 0.5, 0.1686], ["N", 0.1667, 0.8333, 0.1686], ["N", 0.0, 0.0, 0.1686], ["N", 0.1667, 0.3333, 0.1686], ["N", 0.3333, 0.6667, 0.1686], ["N", 0.3333, 0.1667, 0.1686], ["N", 0.5, 0.5, 0.1686], ["N", 0.6667, 0.8333, 0.1686], ["N", 0.5, 0.0, 0.1686], ["N", 0.6667, 0.3333, 0.1686], ["N", 0.8333, 0.6667, 0.1686], ["N", 0.8333, 0.1667, 0.1686], ["Ga", 0.0, 0.5, 0.2078], ["Ga", 0.1667, 0.8333, 0.2078], ["Ga", 0.0, 0.0, 0.2078], ["Ga", 0.1667, 0.3333, 0.2078], ["Ga", 0.3333, 0.6667, 0.2078], ["Ga", 0.3333, 0.1667, 0.2078], ["Ga", 0.5, 0.5, 0.2078], ["Ga", 0.6667, 0.8333, 0.2078], ["Ga", 0.5, 0.0, 0.2078], ["Ga", 0.6667, 0.3333, 0.2078], ["Ga", 0.8333, 0.6667, 0.2078], ["Ga", 0.8333, 0.1667, 0.2078], ["N", 0.1667, 0.6667, 0.2206], ["N", 0.3333, 1.0, 0.2206], ["N", 0.1667, 0.1667, 0.2206], ["N", 0.3333, 0.5, 0.2206], ["N", 0.5, 0.8333, 0.2206], ["N", 0.5, 0.3333, 0.2206], ["N", 0.6667, 0.6667, 0.2206], ["N", 0.8333, 1.0, 0.2206], ["N", 0.6667, 0.1667, 0.2206], ["N", 0.8333, 0.5, 0.2206], ["N", 0.0, 0.8333, 0.2206], ["N", 1.0, 0.3333, 0.2206], ["H", 0.3333, 1.0, 0.241], ["H", 0.1667, 0.1667, 0.241], ["H", 0.3333, 0.5, 0.241], ["H", 0.5, 0.8333, 0.241], ["H", 0.6667, 0.6667, 0.241], ["H", 0.6667, 0.1667, 0.241], ["H", 0.8333, 0.5, 0.241], ["H", 0.0, 0.8333, 0.241], ["H", 1.0, 0.3333, 0.241], ["La", 0.7291, 0.4867, 0.9391], ["La", 0.6679, 0.6811, 0.8699], ["O", 0.6281, 0.7084, 0.7916], ["La", 0.8673, 0.8759, 0.8068], ["N", 0.6603, 0.4976, 0.5894], ["O", 0.9833, 0.4928, 0.9613], ["O", 0.7936, 0.1593, 0.9628], ["La", 0.2212, 0.0367, 0.6901], ["N", 0.7921, 0.5564, 0.7472], ["O", 0.6865, 0.2019, 0.8613], ["La", 0.6053, 0.2023, 0.6837], ["N", 0.6425, 0.6943, 0.6945], ["O", 0.2828, 0.1441, 0.5988], ["N", 0.4936, 0.1612, 0.9752], ["N", 0.2472, 0.0489, 0.7488], ["O", 0.4074, 0.2216, 0.6667], ["O", 0.0207, 0.3507, 0.7591], ["La", 0.7704, 0.0903, 0.7474], ["N", 0.8659, 0.0401, 0.9024], ["La", 0.6454, 0.6847, 0.6265], ["La", 0.4644, 0.3003, 0.6235], ["La", 0.2458, 0.0922, 0.8067], ["O", 0.9541, 0.9309, 0.598], ["N", 0.5057, 0.7036, 0.8929], ["O", 0.7871, 0.6346, 0.905], ["La", 0.6728, 0.7164, 0.7422], ["N", 0.0023, 0.7647, 0.7994], ["La", 0.2599, 0.5477, 0.7522], ["La", 0.0423, 0.8169, 0.75], ["O", 0.3847, 0.9304, 0.8255], ["La", 0.4986, 0.931, 0.6204], ["La", 0.9927, 0.2939, 0.935], ["O", 0.8549, 0.1691, 0.6007], ["La", 0.8187, 0.5887, 0.6917], ["O", 0.0476, 0.0188, 0.9617], ["La", 0.1433, 0.6813, 0.9382], ["La", 0.1783, 0.7175, 0.8151], ["N", 0.4382, 0.4985, 0.6419], ["O", 0.1482, 0.6721, 0.8627], ["O", 0.8709, 0.3806, 0.8157], ["O", 0.0749, 0.0064, 0.6517], ["N", 0.3297, 0.7116, 0.9605], ["La", 0.0309, 0.3494, 0.6909], ["La", 0.1151, 0.1654, 0.7454], ["O", 0.1272, 0.956, 0.907], ["O", 0.8675, 0.6966, 0.9622], ["La", 0.0724, 0.1298, 0.8724], ["O", 0.5956, 0.388, 0.7033], ["N", 0.9846, 0.84, 0.7049], ["La", 0.2667, 0.911, 0.8763], ["La", 0.6545, 0.9748, 0.8808], ["O", 0.6225, 0.1762, 0.7371], ["La", 0.4514, 0.4745, 0.8033], ["N", 0.0443, 0.0924, 0.824], ["O", 0.8981, 0.9532, 0.7614], ["N", 0.2055, 0.7213, 0.7624], ["La", 0.6032, 0.1377, 0.9344], ["La", 0.0646, 0.3124, 0.8102], ["La", 0.4661, 0.7775, 0.6869], ["O", 0.8159, 0.3418, 0.9137], ["La", 0.5201, 0.8203, 0.8098], ["O", 0.2005, 0.3601, 0.5957], ["La", 0.5618, 0.3479, 0.7484], ["O", 0.6877, 0.8734, 0.8418], ["O", 0.5181, 0.2843, 0.9205], ["O", 0.54, 0.5054, 0.9622], ["O", 0.8471, 0.6987, 0.6476], ["La", 0.4054, 0.9513, 0.7451], ["La", 0.6313, 0.1892, 0.8174], ["La", 0.2884, 0.5316, 0.8706], ["O", 0.2435, 0.8484, 0.598], ["O", 0.2341, 0.2808, 0.7856], ["O", 0.4034, 0.9654, 0.6991], ["La", 0.4545, 0.3015, 0.8764], ["N", 0.2012, 0.3418, 0.9585], ["N", 0.2681, 0.3072, 0.8981], ["O", 0.2023, 0.2386, 0.7039], ["O", 0.6017, 0.182, 0.634], ["O", 0.4633, 0.5016, 0.7492], ["O", 0.0605, 0.3411, 0.6461], ["O", 0.4585, 0.9795, 0.9023], ["La", 0.8525, 0.3477, 0.6277], ["O", 0.1658, 0.5245, 0.9138], ["N", 0.847, 0.384, 0.6757], ["O", 0.2841, 0.1053, 0.8542], ["La", 0.059, 0.1584, 0.6182], ["O", 0.6429, 0.8869, 0.6498], ["La", 0.9267, 0.5162, 0.7756], ["La", 0.9088, 0.8751, 0.9281], ["La", 0.2581, 0.5469, 0.6235], ["O", 0.6551, 0.0358, 0.7897], ["O", 0.0503, 0.3351, 0.8588], ["La", 0.8519, 0.9146, 0.6798], ["La", 0.2732, 0.1937, 0.939], ["O", 0.2758, 0.5524, 0.704], ["O", 0.0193, 0.5231, 0.6004], ["O", 0.3437, 0.7635, 0.6473], ["O", 0.5655, 0.8619, 0.7363], ["O", 0.4997, 0.2764, 0.7981], ["N", 0.4979, 0.7329, 0.5928], ["La", 0.8992, 0.4067, 0.87], ["La", 0.42, 0.4386, 0.6883], ["N", 0.4825, 0.4908, 0.8507], ["La", 0.3905, 0.565, 0.9362], ["La", 0.0552, 0.8286, 0.6232], ["N", 0.2812, 0.5589, 0.8098], ["O", 0.8885, 0.1162, 0.7073]]}, "structure_after_r2scan": {"lattice_angstrom": [[9.567, 5.524, 0.0], [-9.567, 5.524, 0.0], [0.0, 0.0, 50.004]], "sites_fractional": [["Ga", 0.0069, 0.5049, 0.5636], ["Ga", 0.1798, 0.8302, 0.5625], ["Ga", 0.9843, 0.9778, 0.5616], ["Ga", 0.1719, 0.3388, 0.5598], ["Ga", 0.3578, 0.6761, 0.5623], ["Ga", 0.3198, 0.1625, 0.5618], ["Ga", 0.5151, 0.5016, 0.5621], ["Ga", 0.6449, 0.8242, 0.5625], ["Ga", 0.5008, 0.0101, 0.5522], ["Ga", 0.665, 0.3546, 0.562], ["Ga", 0.8142, 0.6466, 0.5621], ["Ga", 0.8406, 0.1671, 0.5638], ["N", 0.1795, 0.6642, 0.5496], ["N", 0.3301, 0.0037, 0.5472], ["N", 0.1513, 0.157, 0.5489], ["N", 0.3455, 0.5029, 0.5485], ["N", 0.5008, 0.8454, 0.5447], ["N", 0.4888, 0.3242, 0.5475], ["N", 0.6675, 0.6739, 0.5471], ["N", 0.8224, 0.9918, 0.55], ["N", 0.6721, 0.179, 0.5517], ["N", 0.8402, 0.499, 0.5475], ["N", 0.9991, 0.8172, 0.5502], ["N", 0.0012, 0.3356, 0.5489], ["Ga", 0.1684, 0.6656, 0.5103], ["Ga", 0.3301, 0.0004, 0.5082], ["Ga", 0.164, 0.1652, 0.5098], ["Ga", 0.3358, 0.5007, 0.5096], ["Ga", 0.5001, 0.8324, 0.5071], ["Ga", 0.498, 0.3322, 0.5091], ["Ga", 0.667, 0.6678, 0.5089], ["Ga", 0.8312, 0.9983, 0.5104], ["Ga", 0.6712, 0.1719, 0.5094], ["Ga", 0.8355, 0.5008, 0.5092], ["Ga", 0.9994, 0.8299, 0.5104], ["Ga", 0.0002, 0.3346, 0.51], ["N", 0.0, 0.5, 0.4964], ["N", 0.1667, 0.8333, 0.4964], ["N", 0.0, 0.0, 0.4964], ["N", 0.1667, 0.3333, 0.4964], ["N", 0.3333, 0.6667, 0.4964], ["N", 0.3333, 0.1667, 0.4964], ["N", 0.5, 0.5, 0.4964], ["N", 0.6667, 0.8333, 0.4964], ["N", 0.5, 0.0, 0.4964], ["N", 0.6667, 0.3333, 0.4964], ["N", 0.8333, 0.6667, 0.4964], ["N", 0.8333, 0.1667, 0.4964], ["Ga", 0.0, 0.5, 0.4572], ["Ga", 0.1667, 0.8333, 0.4572], ["Ga", 0.0, 0.0, 0.4572], ["Ga", 0.1667, 0.3333, 0.4572], ["Ga", 0.3333, 0.6667, 0.4572], ["Ga", 0.3333, 0.1667, 0.4572], ["Ga", 0.5, 0.5, 0.4572], ["Ga", 0.6667, 0.8333, 0.4572], ["Ga", 0.5, 0.0, 0.4572], ["Ga", 0.6667, 0.3333, 0.4572], ["Ga", 0.8333, 0.6667, 0.4572], ["Ga", 0.8333, 0.1667, 0.4572], ["N", 0.1667, 0.6667, 0.4444], ["N", 0.3333, 1.0, 0.4444], ["N", 0.1667, 0.1667, 0.4444], ["N", 0.3333, 0.5, 0.4444], ["N", 0.5, 0.8333, 0.4444], ["N", 0.5, 0.3333, 0.4444], ["N", 0.6667, 0.6667, 0.4444], ["N", 0.8333, 1.0, 0.4444], ["N", 0.6667, 0.1667, 0.4444], ["N", 0.8333, 0.5, 0.4444], ["N", 0.0, 0.8333, 0.4444], ["N", 1.0, 0.3333, 0.4444], ["Ga", 0.1667, 0.6667, 0.4053], ["Ga", 0.3333, 1.0, 0.4053], ["Ga", 0.1667, 0.1667, 0.4053], ["Ga", 0.3333, 0.5, 0.4053], ["Ga", 0.5, 0.8333, 0.4053], ["Ga", 0.5, 0.3333, 0.4053], ["Ga", 0.6667, 0.6667, 0.4053], ["Ga", 0.8333, 1.0, 0.4053], ["Ga", 0.6667, 0.1667, 0.4053], ["Ga", 0.8333, 0.5, 0.4053], ["Ga", 0.0, 0.8333, 0.4053], ["Ga", 1.0, 0.3333, 0.4053], ["N", 0.0, 0.5, 0.3925], ["N", 0.1667, 0.8333, 0.3925], ["N", 0.0, 0.0, 0.3925], ["N", 0.1667, 0.3333, 0.3925], ["N", 0.3333, 0.6667, 0.3925], ["N", 0.3333, 0.1667, 0.3925], ["N", 0.5, 0.5, 0.3925], ["N", 0.6667, 0.8333, 0.3925], ["N", 0.5, 0.0, 0.3925], ["N", 0.6667, 0.3333, 0.3925], ["N", 0.8333, 0.6667, 0.3925], ["N", 0.8333, 0.1667, 0.3925], ["Ga", 0.0, 0.5, 0.3534], ["Ga", 0.1667, 0.8333, 0.3534], ["Ga", 0.0, 0.0, 0.3534], ["Ga", 0.1667, 0.3333, 0.3534], ["Ga", 0.3333, 0.6667, 0.3534], ["Ga", 0.3333, 0.1667, 0.3534], ["Ga", 0.5, 0.5, 0.3534], ["Ga", 0.6667, 0.8333, 0.3534], ["Ga", 0.5, 0.0, 0.3534], ["Ga", 0.6667, 0.3333, 0.3534], ["Ga", 0.8333, 0.6667, 0.3534], ["Ga", 0.8333, 0.1667, 0.3534], ["N", 0.1667, 0.6667, 0.3406], ["N", 0.3333, 1.0, 0.3406], ["N", 0.1667, 0.1667, 0.3406], ["N", 0.3333, 0.5, 0.3406], ["N", 0.5, 0.8333, 0.3406], ["N", 0.5, 0.3333, 0.3406], ["N", 0.6667, 0.6667, 0.3406], ["N", 0.8333, 1.0, 0.3406], ["N", 0.6667, 0.1667, 0.3406], ["N", 0.8333, 0.5, 0.3406], ["N", 0.0, 0.8333, 0.3406], ["N", 1.0, 0.3333, 0.3406], ["H", 0.3333, 1.0, 0.3202], ["H", 0.1667, 0.1667, 0.3202], ["H", 0.3333, 0.5, 0.3202], ["H", 0.5, 0.8333, 0.3202], ["H", 0.6667, 0.6667, 0.3202], ["H", 0.6667, 0.1667, 0.3202], ["H", 0.8333, 0.5, 0.3202], ["H", 0.0, 0.8333, 0.3202], ["H", 1.0, 0.3333, 0.3202], ["Ga", 0.9913, 0.4908, 0.9985], ["Ga", 0.1635, 0.829, 0.008], ["Ga", 0.0128, 0.0079, 0.9981], ["Ga", 0.179, 0.3384, 0.9953], ["Ga", 0.332, 0.6742, 0.996], ["Ga", 0.3515, 0.1681, 0.0015], ["Ga", 0.5043, 0.5051, 0.9985], ["Ga", 0.6687, 0.8389, 0.0063], ["Ga", 0.5009, 0.0174, 0.0003], ["Ga", 0.6468, 0.3138, 0.0014], ["Ga", 0.8375, 0.6707, 0.9984], ["Ga", 0.8309, 0.1659, 0.9992], ["N", 0.1595, 0.6594, 0.0128], ["N", 0.3283, 0.9929, 0.0156], ["N", 0.1796, 0.1711, 0.0118], ["N", 0.3395, 0.5109, 0.0112], ["N", 0.5015, 0.8435, 0.0114], ["N", 0.5008, 0.3433, 0.015], ["N", 0.6717, 0.6723, 0.0125], ["N", 0.8415, 0.0031, 0.012], ["N", 0.6723, 0.1665, 0.0156], ["N", 0.8232, 0.4936, 0.0109], ["N", 0.9996, 0.836, 0.0133], ["N", 0.004, 0.3307, 0.0112], ["Ga", 0.1658, 0.663, 0.0522], ["Ga", 0.3339, 0.0008, 0.0538], ["Ga", 0.169, 0.1687, 0.0508], ["Ga", 0.3336, 0.5006, 0.0502], ["Ga", 0.4977, 0.8342, 0.0516], ["Ga", 0.5003, 0.3354, 0.0528], ["Ga", 0.6666, 0.6649, 0.052], ["Ga", 0.8364, 0.0028, 0.0519], ["Ga", 0.6682, 0.1671, 0.0531], ["Ga", 0.8317, 0.4985, 0.0507], ["Ga", 0.9979, 0.8341, 0.0525], ["Ga", 0.0015, 0.3328, 0.0504], ["N", 0.0, 0.5, 0.0647], ["N", 0.1667, 0.8333, 0.0647], ["N", 0.0, 0.0, 0.0647], ["N", 0.1667, 0.3333, 0.0647], ["N", 0.3333, 0.6667, 0.0647], ["N", 0.3333, 0.1667, 0.0647], ["N", 0.5, 0.5, 0.0647], ["N", 0.6667, 0.8333, 0.0647], ["N", 0.5, 0.0, 0.0647], ["N", 0.6667, 0.3333, 0.0647], ["N", 0.8333, 0.6667, 0.0647], ["N", 0.8333, 0.1667, 0.0647], ["Ga", 0.0, 0.5, 0.1039], ["Ga", 0.1667, 0.8333, 0.1039], ["Ga", 0.0, 0.0, 0.1039], ["Ga", 0.1667, 0.3333, 0.1039], ["Ga", 0.3333, 0.6667, 0.1039], ["Ga", 0.3333, 0.1667, 0.1039], ["Ga", 0.5, 0.5, 0.1039], ["Ga", 0.6667, 0.8333, 0.1039], ["Ga", 0.5, 0.0, 0.1039], ["Ga", 0.6667, 0.3333, 0.1039], ["Ga", 0.8333, 0.6667, 0.1039], ["Ga", 0.8333, 0.1667, 0.1039], ["N", 0.1667, 0.6667, 0.1167], ["N", 0.3333, 1.0, 0.1167], ["N", 0.1667, 0.1667, 0.1167], ["N", 0.3333, 0.5, 0.1167], ["N", 0.5, 0.8333, 0.1167], ["N", 0.5, 0.3333, 0.1167], ["N", 0.6667, 0.6667, 0.1167], ["N", 0.8333, 1.0, 0.1167], ["N", 0.6667, 0.1667, 0.1167], ["N", 0.8333, 0.5, 0.1167], ["N", 0.0, 0.8333, 0.1167], ["N", 1.0, 0.3333, 0.1167], ["Ga", 0.1667, 0.6667, 0.1558], ["Ga", 0.3333, 1.0, 0.1558], ["Ga", 0.1667, 0.1667, 0.1558], ["Ga", 0.3333, 0.5, 0.1558], ["Ga", 0.5, 0.8333, 0.1558], ["Ga", 0.5, 0.3333, 0.1558], ["Ga", 0.6667, 0.6667, 0.1558], ["Ga", 0.8333, 1.0, 0.1558], ["Ga", 0.6667, 0.1667, 0.1558], ["Ga", 0.8333, 0.5, 0.1558], ["Ga", 0.0, 0.8333, 0.1558], ["Ga", 1.0, 0.3333, 0.1558], ["N", 0.0, 0.5, 0.1686], ["N", 0.1667, 0.8333, 0.1686], ["N", 0.0, 0.0, 0.1686], ["N", 0.1667, 0.3333, 0.1686], ["N", 0.3333, 0.6667, 0.1686], ["N", 0.3333, 0.1667, 0.1686], ["N", 0.5, 0.5, 0.1686], ["N", 0.6667, 0.8333, 0.1686], ["N", 0.5, 0.0, 0.1686], ["N", 0.6667, 0.3333, 0.1686], ["N", 0.8333, 0.6667, 0.1686], ["N", 0.8333, 0.1667, 0.1686], ["Ga", 0.0, 0.5, 0.2078], ["Ga", 0.1667, 0.8333, 0.2078], ["Ga", 0.0, 0.0, 0.2078], ["Ga", 0.1667, 0.3333, 0.2078], ["Ga", 0.3333, 0.6667, 0.2078], ["Ga", 0.3333, 0.1667, 0.2078], ["Ga", 0.5, 0.5, 0.2078], ["Ga", 0.6667, 0.8333, 0.2078], ["Ga", 0.5, 0.0, 0.2078], ["Ga", 0.6667, 0.3333, 0.2078], ["Ga", 0.8333, 0.6667, 0.2078], ["Ga", 0.8333, 0.1667, 0.2078], ["N", 0.1667, 0.6667, 0.2206], ["N", 0.3333, 1.0, 0.2206], ["N", 0.1667, 0.1667, 0.2206], ["N", 0.3333, 0.5, 0.2206], ["N", 0.5, 0.8333, 0.2206], ["N", 0.5, 0.3333, 0.2206], ["N", 0.6667, 0.6667, 0.2206], ["N", 0.8333, 1.0, 0.2206], ["N", 0.6667, 0.1667, 0.2206], ["N", 0.8333, 0.5, 0.2206], ["N", 0.0, 0.8333, 0.2206], ["N", 1.0, 0.3333, 0.2206], ["H", 0.3333, 1.0, 0.241], ["H", 0.1667, 0.1667, 0.241], ["H", 0.3333, 0.5, 0.241], ["H", 0.5, 0.8333, 0.241], ["H", 0.6667, 0.6667, 0.241], ["H", 0.6667, 0.1667, 0.241], ["H", 0.8333, 0.5, 0.241], ["H", 0.0, 0.8333, 0.241], ["H", 1.0, 0.3333, 0.241], ["La", 0.7278, 0.4831, 0.9395], ["La", 0.6769, 0.6875, 0.8712], ["O", 0.618, 0.7105, 0.7912], ["La", 0.8713, 0.9029, 0.8065], ["N", 0.6595, 0.4982, 0.5889], ["O", 0.9735, 0.4851, 0.962], ["O", 0.7856, 0.1447, 0.9636], ["La", 0.2204, 0.0259, 0.6897], ["N", 0.7863, 0.5647, 0.7462], ["O", 0.7072, 0.2205, 0.8585], ["La", 0.6163, 0.2016, 0.6847], ["N", 0.6443, 0.7047, 0.6933], ["O", 0.2959, 0.1596, 0.5982], ["N", 0.4929, 0.1611, 0.9757], ["N", 0.2523, 0.0362, 0.7515], ["O", 0.4078, 0.2148, 0.667], ["O", 0.9971, 0.3086, 0.7484], ["La", 0.7825, 0.0922, 0.7462], ["N", 0.8844, 0.0498, 0.9027], ["La", 0.6384, 0.6872, 0.6289], ["La", 0.4754, 0.3026, 0.6246], ["La", 0.2488, 0.0678, 0.8087], ["O", 0.957, 0.9279, 0.5977], ["N", 0.5103, 0.7006, 0.8937], ["O", 0.7943, 0.6292, 0.9055], ["La", 0.6747, 0.7193, 0.7412], ["N", 0.0441, 0.8393, 0.8025], ["La", 0.2895, 0.5603, 0.7488], ["La", 0.0384, 0.8134, 0.7522], ["O", 0.3384, 0.8948, 0.8267], ["La", 0.485, 0.9265, 0.6212], ["La", 0.9851, 0.2769, 0.9355], ["O", 0.8635, 0.1654, 0.6002], ["La", 0.8217, 0.5896, 0.6918], ["O", 0.0395, 0.0204, 0.9621], ["La", 0.1293, 0.6712, 0.9375], ["La", 0.1281, 0.6868, 0.8157], ["N", 0.4341, 0.4949, 0.6424], ["O", 0.0986, 0.6585, 0.8635], ["O", 0.9047, 0.4091, 0.8092], ["O", 0.0819, 0.9934, 0.6504], ["N", 0.324, 0.7104, 0.9598], ["La", 0.0234, 0.3348, 0.6923], ["La", 0.1368, 0.1692, 0.7478], ["O", 0.1364, 0.9419, 0.911], ["O", 0.8719, 0.6967, 0.9625], ["La", 0.0834, 0.1373, 0.8706], ["O", 0.6015, 0.3871, 0.7023], ["N", 0.9855, 0.8441, 0.7056], ["La", 0.262, 0.8969, 0.8753], ["La", 0.6778, 0.0002, 0.8798], ["O", 0.6384, 0.1895, 0.7377], ["La", 0.4688, 0.4806, 0.8056], ["N", 0.0625, 0.1165, 0.8206], ["O", 0.8956, 0.962, 0.7602], ["N", 0.1414, 0.6556, 0.7639], ["La", 0.5947, 0.1281, 0.9348], ["La", 0.09, 0.3364, 0.8101], ["La", 0.4614, 0.7763, 0.6872], ["O", 0.8041, 0.3252, 0.916], ["La", 0.5054, 0.8174, 0.8122], ["O", 0.1934, 0.3633, 0.5957], ["La", 0.567, 0.3569, 0.7484], ["O", 0.6954, 0.8848, 0.8426], ["O", 0.5186, 0.2831, 0.9221], ["O", 0.5406, 0.5133, 0.9624], ["O", 0.8399, 0.6923, 0.6479], ["La", 0.4273, 0.9712, 0.7472], ["La", 0.6707, 0.2218, 0.8144], ["La", 0.3056, 0.5239, 0.8692], ["O", 0.241, 0.8506, 0.5974], ["O", 0.2563, 0.3387, 0.7802], ["O", 0.4167, 0.9713, 0.701], ["La", 0.4686, 0.2898, 0.8767], ["N", 0.202, 0.3407, 0.9584], ["N", 0.2773, 0.3037, 0.8978], ["O", 0.191, 0.2221, 0.7039], ["O", 0.6092, 0.1837, 0.6336], ["O", 0.4677, 0.498, 0.7411], ["O", 0.0594, 0.3258, 0.6467], ["O", 0.4733, 0.9975, 0.8979], ["La", 0.8579, 0.3386, 0.6281], ["O", 0.14, 0.5109, 0.912], ["N", 0.8555, 0.3905, 0.6761], ["O", 0.28, 0.0964, 0.8564], ["La", 0.0711, 0.1532, 0.6185], ["O", 0.6248, 0.8821, 0.6489], ["La", 0.9186, 0.4674, 0.763], ["La", 0.9161, 0.8733, 0.9277], ["La", 0.2544, 0.5379, 0.6265], ["O", 0.6356, 0.0344, 0.7874], ["O", 0.062, 0.3379, 0.8583], ["La", 0.8539, 0.9131, 0.679], ["La", 0.272, 0.1885, 0.9374], ["O", 0.2695, 0.5399, 0.7025], ["O", 0.0058, 0.5278, 0.6003], ["O", 0.3256, 0.7594, 0.6477], ["O", 0.4936, 0.7973, 0.7387], ["O", 0.5123, 0.2782, 0.7982], ["N", 0.4974, 0.7345, 0.5926], ["La", 0.9256, 0.4231, 0.8748], ["La", 0.4185, 0.4294, 0.6893], ["N", 0.5065, 0.4861, 0.8523], ["La", 0.3868, 0.5606, 0.9357], ["La", 0.0444, 0.8052, 0.6231], ["N", 0.3096, 0.5726, 0.8197], ["O", 0.8325, 0.0972, 0.7017]]}, "definitions": "The barrier for holes is the channel's valence edge less the insulator's, and that for electrons is the insulator's conduction edge less the channel's. By our own rule, the glass's valence edge passes over one filled level for every 20 anions, which in oxides usually puts it 0.2 to 0.7 eV under the highest, and with nitrogen can put it further. Its conduction edge passes over up to as many empty levels that are spread over fewer than ten atoms.", "run_times": ["r²SCAN and HSE06 on the channel's crystal (4 atoms): 11 s on 16 vCPUs (Intel Xeon).", "melt, quench and vibrations of the glass with PET-MAD, 6 runs (92 atoms): 809 to 1,671 s each on 4 vCPUs (AMD EPYC, Intel Xeon).", "r²SCAN relaxation of the glass in the DFT code, 6 runs (92 atoms): 412 to 1,314 s each on 16 vCPUs (AMD EPYC).", "levels of the glass in the DFT code, once with HSE06 and twice with dielectric-dependent PBE0, 6 runs (92 atoms): 327 to 481 s each on 16 vCPUs (AMD EPYC).", "melt and quench of the insulator on the channel with PET-MAD, 10 runs (275 atoms): 1,224 to 1,689 s each on 16 vCPUs (AMD EPYC).", "r²SCAN relaxation of the stack in the DFT code, 10 runs (365 atoms): 726 to 2,485 s each on 16 vCPUs (AMD EPYC, Intel Xeon)."]}